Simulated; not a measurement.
{"material": "amorphous Ta₀.₇Hf₀.₃O₂.₃₅ on GaN", "family": "amorphous insulators on GaN and silicon carbide", "design": {"channel": "GaN", "host": "Ta", "guest": "Hf", "share": 0.3, "nitrogen": 0}, "what": "one periodic stack of amorphous Ta₀.₇Hf₀.₃O₂.₃₅ and GaN(0001), with two interfaces", "formula": "Ga120Hf9Ta22H18N120O82", "method": "Quenched from the melt with the learned potential PET-MAD, and partly relaxed in r²SCAN with the channel's inner planes held. The barriers use this stack's line-up, HSE06 edges for the channel, and dielectric-dependent PBE0 edges for the vibrating glass. The channel is two mirrored halves, whose backs are capped with hydrogen and face each other across a gap.", "check_against_measurements": {"summary": "Barriers for holes were compared with 18 photoemission values from three groups, mostly of simple oxides on GaN. A change of insulator within one group's values was 0.63 eV off, against 1.03 eV for predicting no change, but among the metal oxides alone it was hardly better than predicting no change. Barriers for electrons failed the same check (1.6 eV off, no better than no change), and oxynitrides, the interface's own dipole and the other properties are unchecked.", "properties": {"barrier for holes": {"bar": "missed, with an error in a change of 0.63 eV, where 0.5 was allowed and predicting no change gives 1.03", "least_change_taken_as_resolved": "0.65 eV"}}, "failed": {"barrier for electrons": "an error in a change of 1.63 eV, against a bar of 0.50 and 1.60 for predicting no change"}}, "known_limit": "Against 12 measured cases on GaN and SiC, ten of this method's conduction edges were within about 0.8 eV, as often high as low. MgO's was about 3 eV too low, and that of an oxide of Al and Ti 1.5 eV too high. So a change in the barrier for electrons between insulators was no better than predicting none.", "caveats": ["By our own rule, a cell is partly crystallised if its cations' strongest Bragg peak is over half a perfect crystal's. Glassy ones have 0.15 to 0.4 of it, and some lie between.", "The hybrid's gaps of these glasses can miss those of real films by about 2 eV either way. Silica's is 9.9 eV against a measured 8.9 (Afanas'ev and Stesmans, 2000), and MgO's barriers on GaN are 2.3 eV for holes and 0.1 for electrons, against a measured 1.2 and 2.8 (Supardan and colleagues, 2019)."], "against_photoemission": "This very pair wasn't compared. In the check's Ta₂O₅ on GaN, the insulator's conduction edge over the channel's valence edge is 0.78 eV above one group's measured value, and the barrier for holes is 0.44 eV above one group's measured value. This design may miss by another amount.", "quench_ps": 13.8, "partly_crystallised": false, "strongest_bragg_peak_of_the_cations": 0.272, "barriers_ev": {"electrons": 1.624, "holes": 0.967}, "r2scan_gap_at_one_k_point_ev": 2.373, "largest_force_left_ev_angstrom": 0.088, "structure_from_learned_potential": {"lattice_angstrom": [[9.567, 5.524, 0.0], [-9.567, 5.524, 0.0], [0.0, 0.0, 45.879]], "sites_fractional": [["Ga", 0.9927, 0.4987, 0.6103], ["Ga", 0.1584, 0.8284, 0.6128], ["Ga", 0.0065, 0.0025, 0.6078], ["Ga", 0.1651, 0.3337, 0.6122], ["Ga", 0.3266, 0.6628, 0.6123], ["Ga", 0.3295, 0.1699, 0.6115], ["Ga", 0.4974, 0.5046, 0.6112], ["Ga", 0.6592, 0.8351, 0.6123], ["Ga", 0.4899, 0.9994, 0.612], ["Ga", 0.662, 0.3316, 0.6127], ["Ga", 0.8273, 0.6664, 0.6113], ["Ga", 0.8288, 0.165, 0.6097], ["N", 0.1616, 0.665, 0.5978], ["N", 0.3218, 0.9977, 0.598], ["N", 0.168, 0.1722, 0.5958], ["N", 0.3293, 0.5016, 0.597], ["N", 0.4909, 0.8325, 0.5983], ["N", 0.5001, 0.3368, 0.5976], ["N", 0.6639, 0.6717, 0.5978], ["N", 0.8329, 0.9984, 0.5981], ["N", 0.6599, 0.1637, 0.5976], ["N", 0.8258, 0.4985, 0.5978], ["N", 0.9955, 0.828, 0.5963], ["N", 0.9971, 0.3331, 0.5978], ["Ga", 0.1666, 0.667, 0.5552], ["Ga", 0.3311, 0.9995, 0.5554], ["Ga", 0.168, 0.1683, 0.5542], ["Ga", 0.3327, 0.5003, 0.555], ["Ga", 0.4983, 0.833, 0.5554], ["Ga", 0.5004, 0.3339, 0.5553], ["Ga", 0.6664, 0.6675, 0.5552], ["Ga", 0.833, 0.9993, 0.5549], ["Ga", 0.6651, 0.1663, 0.5551], ["Ga", 0.8318, 0.4996, 0.5551], ["Ga", 1.0, 0.8317, 0.5545], ["Ga", 0.0006, 0.3336, 0.555], ["N", 0.0, 0.5, 0.541], ["N", 0.1667, 0.8333, 0.541], ["N", 0.0, 0.0, 0.541], ["N", 0.1667, 0.3333, 0.541], ["N", 0.3333, 0.6667, 0.541], ["N", 0.3333, 0.1667, 0.541], ["N", 0.5, 0.5, 0.541], ["N", 0.6667, 0.8333, 0.541], ["N", 0.5, 0.0, 0.541], ["N", 0.6667, 0.3333, 0.541], ["N", 0.8333, 0.6667, 0.541], ["N", 0.8333, 0.1667, 0.541], ["Ga", 0.0, 0.5, 0.4983], ["Ga", 0.1667, 0.8333, 0.4983], ["Ga", 0.0, 0.0, 0.4983], ["Ga", 0.1667, 0.3333, 0.4983], ["Ga", 0.3333, 0.6667, 0.4983], ["Ga", 0.3333, 0.1667, 0.4983], ["Ga", 0.5, 0.5, 0.4983], ["Ga", 0.6667, 0.8333, 0.4983], ["Ga", 0.5, 0.0, 0.4983], ["Ga", 0.6667, 0.3333, 0.4983], ["Ga", 0.8333, 0.6667, 0.4983], ["Ga", 0.8333, 0.1667, 0.4983], ["N", 0.1667, 0.6667, 0.4844], ["N", 0.3333, 1.0, 0.4844], ["N", 0.1667, 0.1667, 0.4844], ["N", 0.3333, 0.5, 0.4844], ["N", 0.5, 0.8333, 0.4844], ["N", 0.5, 0.3333, 0.4844], ["N", 0.6667, 0.6667, 0.4844], ["N", 0.8333, 1.0, 0.4844], ["N", 0.6667, 0.1667, 0.4844], ["N", 0.8333, 0.5, 0.4844], ["N", 0.0, 0.8333, 0.4844], ["N", 1.0, 0.3333, 0.4844], ["Ga", 0.1667, 0.6667, 0.4417], ["Ga", 0.3333, 1.0, 0.4417], ["Ga", 0.1667, 0.1667, 0.4417], ["Ga", 0.3333, 0.5, 0.4417], ["Ga", 0.5, 0.8333, 0.4417], ["Ga", 0.5, 0.3333, 0.4417], ["Ga", 0.6667, 0.6667, 0.4417], ["Ga", 0.8333, 1.0, 0.4417], ["Ga", 0.6667, 0.1667, 0.4417], ["Ga", 0.8333, 0.5, 0.4417], ["Ga", 0.0, 0.8333, 0.4417], ["Ga", 1.0, 0.3333, 0.4417], ["N", 0.0, 0.5, 0.4278], ["N", 0.1667, 0.8333, 0.4278], ["N", 0.0, 0.0, 0.4278], ["N", 0.1667, 0.3333, 0.4278], ["N", 0.3333, 0.6667, 0.4278], ["N", 0.3333, 0.1667, 0.4278], ["N", 0.5, 0.5, 0.4278], ["N", 0.6667, 0.8333, 0.4278], ["N", 0.5, 0.0, 0.4278], ["N", 0.6667, 0.3333, 0.4278], ["N", 0.8333, 0.6667, 0.4278], ["N", 0.8333, 0.1667, 0.4278], ["Ga", 0.0, 0.5, 0.3851], ["Ga", 0.1667, 0.8333, 0.3851], ["Ga", 0.0, 0.0, 0.3851], ["Ga", 0.1667, 0.3333, 0.3851], ["Ga", 0.3333, 0.6667, 0.3851], ["Ga", 0.3333, 0.1667, 0.3851], ["Ga", 0.5, 0.5, 0.3851], ["Ga", 0.6667, 0.8333, 0.3851], ["Ga", 0.5, 0.0, 0.3851], ["Ga", 0.6667, 0.3333, 0.3851], ["Ga", 0.8333, 0.6667, 0.3851], ["Ga", 0.8333, 0.1667, 0.3851], ["N", 0.1667, 0.6667, 0.3712], ["N", 0.3333, 1.0, 0.3712], ["N", 0.1667, 0.1667, 0.3712], ["N", 0.3333, 0.5, 0.3712], ["N", 0.5, 0.8333, 0.3712], ["N", 0.5, 0.3333, 0.3712], ["N", 0.6667, 0.6667, 0.3712], ["N", 0.8333, 1.0, 0.3712], ["N", 0.6667, 0.1667, 0.3712], ["N", 0.8333, 0.5, 0.3712], ["N", 0.0, 0.8333, 0.3712], ["N", 1.0, 0.3333, 0.3712], ["H", 0.3333, 1.0, 0.3489], ["H", 0.1667, 0.1667, 0.3489], ["H", 0.3333, 0.5, 0.3489], ["H", 0.5, 0.8333, 0.3489], ["H", 0.6667, 0.6667, 0.3489], ["H", 0.6667, 0.1667, 0.3489], ["H", 0.8333, 0.5, 0.3489], ["H", 0.0, 0.8333, 0.3489], ["H", 1.0, 0.3333, 0.3489], ["Ga", 0.0041, 0.504, 0.0001], ["Ga", 0.1735, 0.8346, 0.0008], ["Ga", 0.001, 0.0025, 0.9987], ["Ga", 0.1704, 0.333, 0.0009], ["Ga", 0.336, 0.6648, 0.0037], ["Ga", 0.3333, 0.167, 0.0008], ["Ga", 0.5039, 0.504, 0.0023], ["Ga", 0.6669, 0.832, 0.0001], ["Ga", 0.5027, 0.0043, 0.0004], ["Ga", 0.6717, 0.3378, 0.0001], ["Ga", 0.8358, 0.668, 0.998], ["Ga", 0.8329, 0.1668, 0.0006], ["N", 0.1688, 0.6669, 0.0152], ["N", 0.3365, 0.0016, 0.0151], ["N", 0.165, 0.1652, 0.0143], ["N", 0.3343, 0.4978, 0.0162], ["N", 0.5026, 0.8362, 0.0137], ["N", 0.5032, 0.3349, 0.0135], ["N", 0.6728, 0.6706, 0.0143], ["N", 0.8337, 0.0003, 0.0139], ["N", 0.6695, 0.1703, 0.0144], ["N", 0.8374, 0.5032, 0.014], ["N", 0.004, 0.8361, 0.012], ["N", 0.0016, 0.3343, 0.0126], ["Ga", 0.1664, 0.6666, 0.0572], ["Ga", 0.3338, 0.0, 0.0569], ["Ga", 0.1661, 0.166, 0.0566], ["Ga", 0.3332, 0.4992, 0.0578], ["Ga", 0.5011, 0.8345, 0.0567], ["Ga", 0.5006, 0.3332, 0.0565], ["Ga", 0.6683, 0.6677, 0.0567], ["Ga", 0.8337, 0.0, 0.0564], ["Ga", 0.6671, 0.1673, 0.0567], ["Ga", 0.8339, 0.5008, 0.0564], ["Ga", 0.0003, 0.8338, 0.0556], ["Ga", 0.0003, 0.3336, 0.0562], ["N", 0.0, 0.5, 0.0706], ["N", 0.1667, 0.8333, 0.0706], ["N", 0.0, 0.0, 0.0706], ["N", 0.1667, 0.3333, 0.0706], ["N", 0.3333, 0.6667, 0.0706], ["N", 0.3333, 0.1667, 0.0706], ["N", 0.5, 0.5, 0.0706], ["N", 0.6667, 0.8333, 0.0706], ["N", 0.5, 0.0, 0.0706], ["N", 0.6667, 0.3333, 0.0706], ["N", 0.8333, 0.6667, 0.0706], ["N", 0.8333, 0.1667, 0.0706], ["Ga", 0.0, 0.5, 0.1132], ["Ga", 0.1667, 0.8333, 0.1132], ["Ga", 0.0, 0.0, 0.1132], ["Ga", 0.1667, 0.3333, 0.1132], ["Ga", 0.3333, 0.6667, 0.1132], ["Ga", 0.3333, 0.1667, 0.1132], ["Ga", 0.5, 0.5, 0.1132], ["Ga", 0.6667, 0.8333, 0.1132], ["Ga", 0.5, 0.0, 0.1132], ["Ga", 0.6667, 0.3333, 0.1132], ["Ga", 0.8333, 0.6667, 0.1132], ["Ga", 0.8333, 0.1667, 0.1132], ["N", 0.1667, 0.6667, 0.1272], ["N", 0.3333, 1.0, 0.1272], ["N", 0.1667, 0.1667, 0.1272], ["N", 0.3333, 0.5, 0.1272], ["N", 0.5, 0.8333, 0.1272], ["N", 0.5, 0.3333, 0.1272], ["N", 0.6667, 0.6667, 0.1272], ["N", 0.8333, 1.0, 0.1272], ["N", 0.6667, 0.1667, 0.1272], ["N", 0.8333, 0.5, 0.1272], ["N", 0.0, 0.8333, 0.1272], ["N", 1.0, 0.3333, 0.1272], ["Ga", 0.1667, 0.6667, 0.1698], ["Ga", 0.3333, 1.0, 0.1698], ["Ga", 0.1667, 0.1667, 0.1698], ["Ga", 0.3333, 0.5, 0.1698], ["Ga", 0.5, 0.8333, 0.1698], ["Ga", 0.5, 0.3333, 0.1698], ["Ga", 0.6667, 0.6667, 0.1698], ["Ga", 0.8333, 1.0, 0.1698], ["Ga", 0.6667, 0.1667, 0.1698], ["Ga", 0.8333, 0.5, 0.1698], ["Ga", 0.0, 0.8333, 0.1698], ["Ga", 1.0, 0.3333, 0.1698], ["N", 0.0, 0.5, 0.1838], ["N", 0.1667, 0.8333, 0.1838], ["N", 0.0, 0.0, 0.1838], ["N", 0.1667, 0.3333, 0.1838], ["N", 0.3333, 0.6667, 0.1838], ["N", 0.3333, 0.1667, 0.1838], ["N", 0.5, 0.5, 0.1838], ["N", 0.6667, 0.8333, 0.1838], ["N", 0.5, 0.0, 0.1838], ["N", 0.6667, 0.3333, 0.1838], ["N", 0.8333, 0.6667, 0.1838], ["N", 0.8333, 0.1667, 0.1838], ["Ga", 0.0, 0.5, 0.2264], ["Ga", 0.1667, 0.8333, 0.2264], ["Ga", 0.0, 0.0, 0.2264], ["Ga", 0.1667, 0.3333, 0.2264], ["Ga", 0.3333, 0.6667, 0.2264], ["Ga", 0.3333, 0.1667, 0.2264], ["Ga", 0.5, 0.5, 0.2264], ["Ga", 0.6667, 0.8333, 0.2264], ["Ga", 0.5, 0.0, 0.2264], ["Ga", 0.6667, 0.3333, 0.2264], ["Ga", 0.8333, 0.6667, 0.2264], ["Ga", 0.8333, 0.1667, 0.2264], ["N", 0.1667, 0.6667, 0.2404], ["N", 0.3333, 1.0, 0.2404], ["N", 0.1667, 0.1667, 0.2404], ["N", 0.3333, 0.5, 0.2404], ["N", 0.5, 0.8333, 0.2404], ["N", 0.5, 0.3333, 0.2404], ["N", 0.6667, 0.6667, 0.2404], ["N", 0.8333, 1.0, 0.2404], ["N", 0.6667, 0.1667, 0.2404], ["N", 0.8333, 0.5, 0.2404], ["N", 0.0, 0.8333, 0.2404], ["N", 1.0, 0.3333, 0.2404], ["H", 0.3333, 1.0, 0.2626], ["H", 0.1667, 0.1667, 0.2626], ["H", 0.3333, 0.5, 0.2626], ["H", 0.5, 0.8333, 0.2626], ["H", 0.6667, 0.6667, 0.2626], ["H", 0.6667, 0.1667, 0.2626], ["H", 0.8333, 0.5, 0.2626], ["H", 0.0, 0.8333, 0.2626], ["H", 1.0, 0.3333, 0.2626], ["O", 0.2575, 0.5561, 0.9144], ["O", 0.3432, 0.45, 0.8559], ["O", 0.2686, 0.4203, 0.7079], ["O", 0.8106, 0.4881, 0.833], ["Ta", 0.8107, 0.9914, 0.939], ["O", 0.6363, 0.8757, 0.6508], ["O", 0.0994, 0.1429, 0.7145], ["O", 0.1012, 0.6549, 0.7713], ["Ta", 0.6617, 0.1841, 0.9335], ["Ta", 0.1466, 0.6336, 0.6761], ["Ta", 0.7497, 0.0466, 0.8686], ["O", 0.6443, 0.6114, 0.857], ["O", 0.0245, 0.9027, 0.7594], ["Hf", 0.9127, 0.5467, 0.7931], ["Ta", 0.3021, 0.3312, 0.7839], ["O", 0.6863, 0.0451, 0.9105], ["O", 0.8876, 0.1936, 0.7001], ["O", 0.7692, 0.1271, 0.8029], ["O", 0.1201, 0.7759, 0.6545], ["O", 0.9422, 0.8978, 0.8425], ["O", 0.2861, 0.6448, 0.653], ["O", 0.8341, 0.9528, 0.8983], ["O", 0.7051, 0.3472, 0.9596], ["O", 0.8065, 0.1455, 0.9594], ["Ta", 0.3476, 0.114, 0.8373], ["O", 0.1504, 0.3049, 0.8123], ["O", 0.485, 0.2776, 0.8613], ["O", 0.7923, 0.529, 0.89], ["O", 0.93, 0.1268, 0.8533], ["O", 0.5072, 0.1596, 0.9136], ["O", 0.2004, 0.3408, 0.9609], ["O", 0.1883, 0.3256, 0.6509], ["Ta", 0.9821, 0.8542, 0.6694], ["O", 0.525, 0.3599, 0.6979], ["O", 0.4803, 0.3589, 0.7581], ["O", 0.4089, 0.7159, 0.7392], ["O", 0.0251, 0.5354, 0.9595], ["O", 0.6158, 0.9282, 0.8416], ["O", 0.2342, 0.1661, 0.7619], ["Ta", 0.7121, 0.1421, 0.732], ["O", 0.0502, 0.6887, 0.8528], ["O", 0.3917, 0.8338, 0.7879], ["Hf", 0.3318, 0.0203, 0.9356], ["Hf", 0.8573, 0.4043, 0.8679], ["O", 0.8416, 0.6933, 0.6514], ["O", 0.6724, 0.8456, 0.959], ["O", 0.515, 0.0416, 0.9606], ["O", 0.4468, 0.0211, 0.6501], ["O", 0.1814, 0.9893, 0.9067], ["O", 0.4983, 0.5353, 0.9635], ["O", 0.2981, 0.8262, 0.9109], ["Ta", 0.5373, 0.6907, 0.7592], ["O", 0.1977, 0.9933, 0.809], ["O", 0.2197, 0.8305, 0.9616], ["Ta", 0.3434, 0.4793, 0.94], ["O", 0.8335, 0.6503, 0.9586], ["O", 0.7363, 0.3281, 0.7179], ["O", 0.6297, 0.1122, 0.6906], ["Ta", 0.1431, 0.8067, 0.8841], ["O", 0.669, 0.314, 0.6535], ["Hf", 0.1343, 0.3129, 0.8601], ["Ta", 0.4934, 0.4462, 0.8708], ["O", 0.1973, 0.1422, 0.8541], ["O", 0.2793, 0.9407, 0.7495], ["O", 0.8988, 0.7196, 0.8054], ["O", 0.3748, 0.2196, 0.651], ["O", 0.4913, 0.5291, 0.6502], ["O", 0.0819, 0.0006, 0.6443], ["Ta", 0.2012, 0.6663, 0.9372], ["O", 0.9652, 0.0095, 0.9585], ["O", 0.3813, 0.2767, 0.8117], ["O", 0.4414, 0.4381, 0.9101], ["O", 0.0483, 0.6326, 0.9107], ["O", 0.5895, 0.0763, 0.7622], ["O", 0.1357, 0.3378, 0.76], ["Ta", 0.2711, 0.7723, 0.7542], ["O", 0.099, 0.2138, 0.8978], ["O", 0.8903, 0.2274, 0.7515], ["O", 0.339, 0.089, 0.704], ["O", 0.8181, 0.333, 0.9127], ["Hf", 0.8534, 0.6833, 0.8527], ["O", 0.4896, 0.0806, 0.8186], ["Ta", 0.7467, 0.0019, 0.679], ["O", 0.9634, 0.3994, 0.8025], ["Hf", 0.3588, 0.3784, 0.6734], ["O", 0.9736, 0.4926, 0.6511], ["O", 0.9601, 0.0576, 0.7932], ["O", 0.3121, 0.1423, 0.962], ["Hf", 0.8549, 0.5249, 0.9324], ["O", 0.6335, 0.8439, 0.7825], ["Ta", 0.4814, 0.1624, 0.6764], ["Ta", 0.0113, 0.9238, 0.801], ["O", 0.9661, 0.8031, 0.8889], ["O", 0.2177, 0.726, 0.7109], ["Ta", 0.1705, 0.0208, 0.7332], ["O", 0.8679, 0.9323, 0.6812], ["O", 0.2871, 0.9494, 0.8602], ["O", 0.6844, 0.9601, 0.7192], ["O", 0.039, 0.4201, 0.865], ["Hf", 0.8378, 0.3278, 0.6771], ["Ta", 0.6263, 0.4409, 0.7346], ["Ta", 0.0846, 0.3037, 0.7198], ["O", 0.3257, 0.6375, 0.9637], ["Hf", 0.0389, 0.0218, 0.8818], ["O", 0.6354, 0.6208, 0.7356], ["Ta", 0.5729, 0.9835, 0.8025], ["Ta", 0.9607, 0.2354, 0.7912], ["O", 0.0605, 0.8661, 0.7056], ["O", 0.4206, 0.5368, 0.7821], ["O", 0.7731, 0.4845, 0.7625], ["O", 0.7302, 0.1996, 0.8621], ["O", 0.8223, 0.1651, 0.6501], ["O", 0.0406, 0.4515, 0.6991]]}, "structure_after_r2scan": {"lattice_angstrom": [[9.567, 5.524, 0.0], [-9.567, 5.524, 0.0], [0.0, 0.0, 45.879]], "sites_fractional": [["Ga", 0.9933, 0.4983, 0.6103], ["Ga", 0.1595, 0.8277, 0.6127], ["Ga", 0.0077, 0.0015, 0.6081], ["Ga", 0.1661, 0.3328, 0.6122], ["Ga", 0.3275, 0.6619, 0.6122], ["Ga", 0.3298, 0.1681, 0.6116], ["Ga", 0.4978, 0.5029, 0.6113], ["Ga", 0.6592, 0.8334, 0.6121], ["Ga", 0.4908, 0.9986, 0.6116], ["Ga", 0.6625, 0.3302, 0.6127], ["Ga", 0.8277, 0.6655, 0.6113], ["Ga", 0.8292, 0.1636, 0.6096], ["N", 0.1624, 0.6642, 0.5977], ["N", 0.3227, 0.9971, 0.5979], ["N", 0.1687, 0.1713, 0.5958], ["N", 0.3302, 0.5007, 0.5971], ["N", 0.4916, 0.8318, 0.5981], ["N", 0.5004, 0.3353, 0.5977], ["N", 0.6641, 0.6703, 0.5978], ["N", 0.8337, 0.9971, 0.5982], ["N", 0.6607, 0.1629, 0.5974], ["N", 0.8263, 0.4978, 0.5979], ["N", 0.996, 0.8269, 0.5963], ["N", 0.9977, 0.3324, 0.5979], ["Ga", 0.1667, 0.6669, 0.5552], ["Ga", 0.3312, 0.9996, 0.5553], ["Ga", 0.1681, 0.1684, 0.5542], ["Ga", 0.3328, 0.5002, 0.5551], ["Ga", 0.4983, 0.833, 0.5554], ["Ga", 0.5005, 0.3339, 0.5554], ["Ga", 0.6664, 0.6672, 0.5552], ["Ga", 0.8331, 0.9991, 0.555], ["Ga", 0.6653, 0.1664, 0.555], ["Ga", 0.8318, 0.4996, 0.5552], ["Ga", 1.0, 0.8317, 0.5545], ["Ga", 0.0008, 0.3335, 0.5551], ["N", 0.0, 0.5, 0.541], ["N", 0.1667, 0.8333, 0.541], ["N", 0.0, 0.0, 0.541], ["N", 0.1667, 0.3333, 0.541], ["N", 0.3333, 0.6667, 0.541], ["N", 0.3333, 0.1667, 0.541], ["N", 0.5, 0.5, 0.541], ["N", 0.6667, 0.8333, 0.541], ["N", 0.5, 0.0, 0.541], ["N", 0.6667, 0.3333, 0.541], ["N", 0.8333, 0.6667, 0.541], ["N", 0.8333, 0.1667, 0.541], ["Ga", 0.0, 0.5, 0.4983], ["Ga", 0.1667, 0.8333, 0.4983], ["Ga", 0.0, 0.0, 0.4983], ["Ga", 0.1667, 0.3333, 0.4983], ["Ga", 0.3333, 0.6667, 0.4983], ["Ga", 0.3333, 0.1667, 0.4983], ["Ga", 0.5, 0.5, 0.4983], ["Ga", 0.6667, 0.8333, 0.4983], ["Ga", 0.5, 0.0, 0.4983], ["Ga", 0.6667, 0.3333, 0.4983], ["Ga", 0.8333, 0.6667, 0.4983], ["Ga", 0.8333, 0.1667, 0.4983], ["N", 0.1667, 0.6667, 0.4844], ["N", 0.3333, 1.0, 0.4844], ["N", 0.1667, 0.1667, 0.4844], ["N", 0.3333, 0.5, 0.4844], ["N", 0.5, 0.8333, 0.4844], ["N", 0.5, 0.3333, 0.4844], ["N", 0.6667, 0.6667, 0.4844], ["N", 0.8333, 1.0, 0.4844], ["N", 0.6667, 0.1667, 0.4844], ["N", 0.8333, 0.5, 0.4844], ["N", 0.0, 0.8333, 0.4844], ["N", 1.0, 0.3333, 0.4844], ["Ga", 0.1667, 0.6667, 0.4417], ["Ga", 0.3333, 1.0, 0.4417], ["Ga", 0.1667, 0.1667, 0.4417], ["Ga", 0.3333, 0.5, 0.4417], ["Ga", 0.5, 0.8333, 0.4417], ["Ga", 0.5, 0.3333, 0.4417], ["Ga", 0.6667, 0.6667, 0.4417], ["Ga", 0.8333, 1.0, 0.4417], ["Ga", 0.6667, 0.1667, 0.4417], ["Ga", 0.8333, 0.5, 0.4417], ["Ga", 0.0, 0.8333, 0.4417], ["Ga", 1.0, 0.3333, 0.4417], ["N", 0.0, 0.5, 0.4278], ["N", 0.1667, 0.8333, 0.4278], ["N", 0.0, 0.0, 0.4278], ["N", 0.1667, 0.3333, 0.4278], ["N", 0.3333, 0.6667, 0.4278], ["N", 0.3333, 0.1667, 0.4278], ["N", 0.5, 0.5, 0.4278], ["N", 0.6667, 0.8333, 0.4278], ["N", 0.5, 0.0, 0.4278], ["N", 0.6667, 0.3333, 0.4278], ["N", 0.8333, 0.6667, 0.4278], ["N", 0.8333, 0.1667, 0.4278], ["Ga", 0.0, 0.5, 0.3851], ["Ga", 0.1667, 0.8333, 0.3851], ["Ga", 0.0, 0.0, 0.3851], ["Ga", 0.1667, 0.3333, 0.3851], ["Ga", 0.3333, 0.6667, 0.3851], ["Ga", 0.3333, 0.1667, 0.3851], ["Ga", 0.5, 0.5, 0.3851], ["Ga", 0.6667, 0.8333, 0.3851], ["Ga", 0.5, 0.0, 0.3851], ["Ga", 0.6667, 0.3333, 0.3851], ["Ga", 0.8333, 0.6667, 0.3851], ["Ga", 0.8333, 0.1667, 0.3851], ["N", 0.1667, 0.6667, 0.3712], ["N", 0.3333, 1.0, 0.3712], ["N", 0.1667, 0.1667, 0.3712], ["N", 0.3333, 0.5, 0.3712], ["N", 0.5, 0.8333, 0.3712], ["N", 0.5, 0.3333, 0.3712], ["N", 0.6667, 0.6667, 0.3712], ["N", 0.8333, 1.0, 0.3712], ["N", 0.6667, 0.1667, 0.3712], ["N", 0.8333, 0.5, 0.3712], ["N", 0.0, 0.8333, 0.3712], ["N", 1.0, 0.3333, 0.3712], ["H", 0.3333, 1.0, 0.3489], ["H", 0.1667, 0.1667, 0.3489], ["H", 0.3333, 0.5, 0.3489], ["H", 0.5, 0.8333, 0.3489], ["H", 0.6667, 0.6667, 0.3489], ["H", 0.6667, 0.1667, 0.3489], ["H", 0.8333, 0.5, 0.3489], ["H", 0.0, 0.8333, 0.3489], ["H", 1.0, 0.3333, 0.3489], ["Ga", 0.0055, 0.5038, 0.0001], ["Ga", 0.1756, 0.8341, 0.0006], ["Ga", 0.003, 0.0023, 0.9988], ["Ga", 0.1724, 0.3329, 0.0008], ["Ga", 0.3372, 0.664, 0.0035], ["Ga", 0.3344, 0.1661, 0.0005], ["Ga", 0.5051, 0.504, 0.0021], ["Ga", 0.6687, 0.832, 0.9997], ["Ga", 0.5046, 0.0042, 0.0002], ["Ga", 0.6733, 0.3375, 0.9999], ["Ga", 0.8374, 0.6679, 0.998], ["Ga", 0.8347, 0.1663, 0.0005], ["N", 0.1705, 0.6666, 0.0153], ["N", 0.3385, 0.0013, 0.015], ["N", 0.1671, 0.1651, 0.0143], ["N", 0.3358, 0.4975, 0.0163], ["N", 0.5043, 0.8359, 0.0135], ["N", 0.5046, 0.3346, 0.0133], ["N", 0.6742, 0.6706, 0.0142], ["N", 0.8352, 0.9999, 0.0139], ["N", 0.6714, 0.1703, 0.0143], ["N", 0.8388, 0.503, 0.014], ["N", 0.0062, 0.836, 0.012], ["N", 0.0035, 0.3341, 0.0126], ["Ga", 0.1666, 0.6667, 0.0572], ["Ga", 0.334, 0.0, 0.0568], ["Ga", 0.1663, 0.166, 0.0566], ["Ga", 0.3333, 0.4991, 0.0577], ["Ga", 0.5013, 0.8346, 0.0565], ["Ga", 0.5007, 0.3331, 0.0563], ["Ga", 0.6685, 0.6678, 0.0565], ["Ga", 0.8337, 0.9999, 0.0563], ["Ga", 0.6672, 0.1674, 0.0566], ["Ga", 0.834, 0.5007, 0.0563], ["Ga", 0.0006, 0.8337, 0.0555], ["Ga", 0.0005, 0.3336, 0.0561], ["N", 0.0, 0.5, 0.0706], ["N", 0.1667, 0.8333, 0.0706], ["N", 0.0, 0.0, 0.0706], ["N", 0.1667, 0.3333, 0.0706], ["N", 0.3333, 0.6667, 0.0706], ["N", 0.3333, 0.1667, 0.0706], ["N", 0.5, 0.5, 0.0706], ["N", 0.6667, 0.8333, 0.0706], ["N", 0.5, 0.0, 0.0706], ["N", 0.6667, 0.3333, 0.0706], ["N", 0.8333, 0.6667, 0.0706], ["N", 0.8333, 0.1667, 0.0706], ["Ga", 0.0, 0.5, 0.1132], ["Ga", 0.1667, 0.8333, 0.1132], ["Ga", 0.0, 0.0, 0.1132], ["Ga", 0.1667, 0.3333, 0.1132], ["Ga", 0.3333, 0.6667, 0.1132], ["Ga", 0.3333, 0.1667, 0.1132], ["Ga", 0.5, 0.5, 0.1132], ["Ga", 0.6667, 0.8333, 0.1132], ["Ga", 0.5, 0.0, 0.1132], ["Ga", 0.6667, 0.3333, 0.1132], ["Ga", 0.8333, 0.6667, 0.1132], ["Ga", 0.8333, 0.1667, 0.1132], ["N", 0.1667, 0.6667, 0.1272], ["N", 0.3333, 1.0, 0.1272], ["N", 0.1667, 0.1667, 0.1272], ["N", 0.3333, 0.5, 0.1272], ["N", 0.5, 0.8333, 0.1272], ["N", 0.5, 0.3333, 0.1272], ["N", 0.6667, 0.6667, 0.1272], ["N", 0.8333, 1.0, 0.1272], ["N", 0.6667, 0.1667, 0.1272], ["N", 0.8333, 0.5, 0.1272], ["N", 0.0, 0.8333, 0.1272], ["N", 1.0, 0.3333, 0.1272], ["Ga", 0.1667, 0.6667, 0.1698], ["Ga", 0.3333, 1.0, 0.1698], ["Ga", 0.1667, 0.1667, 0.1698], ["Ga", 0.3333, 0.5, 0.1698], ["Ga", 0.5, 0.8333, 0.1698], ["Ga", 0.5, 0.3333, 0.1698], ["Ga", 0.6667, 0.6667, 0.1698], ["Ga", 0.8333, 1.0, 0.1698], ["Ga", 0.6667, 0.1667, 0.1698], ["Ga", 0.8333, 0.5, 0.1698], ["Ga", 0.0, 0.8333, 0.1698], ["Ga", 1.0, 0.3333, 0.1698], ["N", 0.0, 0.5, 0.1838], ["N", 0.1667, 0.8333, 0.1838], ["N", 0.0, 0.0, 0.1838], ["N", 0.1667, 0.3333, 0.1838], ["N", 0.3333, 0.6667, 0.1838], ["N", 0.3333, 0.1667, 0.1838], ["N", 0.5, 0.5, 0.1838], ["N", 0.6667, 0.8333, 0.1838], ["N", 0.5, 0.0, 0.1838], ["N", 0.6667, 0.3333, 0.1838], ["N", 0.8333, 0.6667, 0.1838], ["N", 0.8333, 0.1667, 0.1838], ["Ga", 0.0, 0.5, 0.2264], ["Ga", 0.1667, 0.8333, 0.2264], ["Ga", 0.0, 0.0, 0.2264], ["Ga", 0.1667, 0.3333, 0.2264], ["Ga", 0.3333, 0.6667, 0.2264], ["Ga", 0.3333, 0.1667, 0.2264], ["Ga", 0.5, 0.5, 0.2264], ["Ga", 0.6667, 0.8333, 0.2264], ["Ga", 0.5, 0.0, 0.2264], ["Ga", 0.6667, 0.3333, 0.2264], ["Ga", 0.8333, 0.6667, 0.2264], ["Ga", 0.8333, 0.1667, 0.2264], ["N", 0.1667, 0.6667, 0.2404], ["N", 0.3333, 1.0, 0.2404], ["N", 0.1667, 0.1667, 0.2404], ["N", 0.3333, 0.5, 0.2404], ["N", 0.5, 0.8333, 0.2404], ["N", 0.5, 0.3333, 0.2404], ["N", 0.6667, 0.6667, 0.2404], ["N", 0.8333, 1.0, 0.2404], ["N", 0.6667, 0.1667, 0.2404], ["N", 0.8333, 0.5, 0.2404], ["N", 0.0, 0.8333, 0.2404], ["N", 1.0, 0.3333, 0.2404], ["H", 0.3333, 1.0, 0.2626], ["H", 0.1667, 0.1667, 0.2626], ["H", 0.3333, 0.5, 0.2626], ["H", 0.5, 0.8333, 0.2626], ["H", 0.6667, 0.6667, 0.2626], ["H", 0.6667, 0.1667, 0.2626], ["H", 0.8333, 0.5, 0.2626], ["H", 0.0, 0.8333, 0.2626], ["H", 1.0, 0.3333, 0.2626], ["O", 0.2619, 0.5522, 0.9144], ["O", 0.3562, 0.4462, 0.8555], ["O", 0.2711, 0.414, 0.7081], ["O", 0.816, 0.4837, 0.833], ["Ta", 0.8166, 0.9911, 0.9388], ["O", 0.6357, 0.8688, 0.6507], ["O", 0.1003, 0.1361, 0.7143], ["O", 0.108, 0.6493, 0.7715], ["Ta", 0.6688, 0.1845, 0.9332], ["Ta", 0.149, 0.63, 0.6758], ["Ta", 0.7623, 0.0497, 0.8681], ["O", 0.6514, 0.6103, 0.8565], ["O", 0.0282, 0.8977, 0.7591], ["Hf", 0.9185, 0.5407, 0.7931], ["Ta", 0.3101, 0.3274, 0.7831], ["O", 0.6977, 0.049, 0.9102], ["O", 0.8904, 0.1889, 0.6995], ["O", 0.777, 0.1209, 0.8016], ["O", 0.1229, 0.7734, 0.6541], ["O", 0.9489, 0.8952, 0.8419], ["O", 0.2891, 0.6429, 0.6528], ["O", 0.845, 0.9561, 0.8981], ["O", 0.7092, 0.3467, 0.9596], ["O", 0.8109, 0.1446, 0.9594], ["Ta", 0.3568, 0.1112, 0.8364], ["O", 0.1614, 0.3039, 0.8118], ["O", 0.4915, 0.2728, 0.8608], ["O", 0.7963, 0.5294, 0.8901], ["O", 0.9426, 0.1273, 0.8526], ["O", 0.5133, 0.1576, 0.9134], ["O", 0.2019, 0.3359, 0.9609], ["O", 0.1907, 0.3235, 0.6509], ["Ta", 0.9869, 0.8524, 0.6687], ["O", 0.5285, 0.3546, 0.6978], ["O", 0.4884, 0.3552, 0.7578], ["O", 0.414, 0.7109, 0.7385], ["O", 0.0277, 0.5344, 0.9598], ["O", 0.6265, 0.9295, 0.8416], ["O", 0.2417, 0.1632, 0.7607], ["Ta", 0.7174, 0.1375, 0.732], ["O", 0.0513, 0.6747, 0.8535], ["O", 0.3998, 0.831, 0.7872], ["Hf", 0.3381, 0.017, 0.9355], ["Hf", 0.8743, 0.4119, 0.8682], ["O", 0.8431, 0.6916, 0.6514], ["O", 0.677, 0.8454, 0.9587], ["O", 0.5207, 0.0396, 0.9604], ["O", 0.4506, 0.0181, 0.6498], ["O", 0.1895, 0.9862, 0.9064], ["O", 0.4997, 0.5323, 0.9633], ["O", 0.3025, 0.822, 0.9109], ["Ta", 0.5434, 0.6871, 0.7585], ["O", 0.2056, 0.9888, 0.8083], ["O", 0.224, 0.8275, 0.9617], ["Ta", 0.345, 0.4722, 0.9395], ["O", 0.8389, 0.6516, 0.9587], ["O", 0.741, 0.3241, 0.7176], ["O", 0.6315, 0.1076, 0.6908], ["Ta", 0.1498, 0.8024, 0.8834], ["O", 0.6716, 0.3104, 0.6533], ["Hf", 0.1466, 0.3124, 0.8595], ["Ta", 0.5051, 0.4432, 0.8711], ["O", 0.2051, 0.138, 0.8534], ["O", 0.2827, 0.9344, 0.7486], ["O", 0.9076, 0.7146, 0.8053], ["O", 0.3773, 0.2162, 0.651], ["O", 0.4928, 0.5249, 0.6505], ["O", 0.0894, 0.9997, 0.6438], ["Ta", 0.2042, 0.6622, 0.9371], ["O", 0.97, 0.0099, 0.9588], ["O", 0.3884, 0.2693, 0.8106], ["O", 0.4472, 0.4329, 0.9101], ["O", 0.0516, 0.6265, 0.9104], ["O", 0.5949, 0.0732, 0.762], ["O", 0.1415, 0.3328, 0.7599], ["Ta", 0.2768, 0.7674, 0.7541], ["O", 0.113, 0.2146, 0.8975], ["O", 0.8982, 0.2234, 0.7509], ["O", 0.338, 0.0829, 0.7031], ["O", 0.8245, 0.3349, 0.9128], ["Hf", 0.858, 0.6806, 0.852], ["O", 0.4974, 0.075, 0.8188], ["Ta", 0.747, 0.9968, 0.6785], ["O", 0.9696, 0.3935, 0.8028], ["Hf", 0.3607, 0.3739, 0.6734], ["O", 0.975, 0.4903, 0.651], ["O", 0.9718, 0.0567, 0.793], ["O", 0.3156, 0.1375, 0.9618], ["Hf", 0.8583, 0.5252, 0.9324], ["O", 0.64, 0.8382, 0.7825], ["Ta", 0.4846, 0.1584, 0.6763], ["Ta", 0.0191, 0.9196, 0.8009], ["O", 0.975, 0.8015, 0.888], ["O", 0.2182, 0.7189, 0.7109], ["Ta", 0.173, 0.014, 0.7328], ["O", 0.8733, 0.9335, 0.6794], ["O", 0.2898, 0.9415, 0.8591], ["O", 0.6889, 0.9556, 0.7191], ["O", 0.0524, 0.4192, 0.865], ["Hf", 0.8407, 0.3237, 0.677], ["Ta", 0.6338, 0.4377, 0.7343], ["Ta", 0.086, 0.297, 0.7196], ["O", 0.3262, 0.6321, 0.9638], ["Hf", 0.0499, 0.0213, 0.8815], ["O", 0.6415, 0.6163, 0.735], ["Ta", 0.5827, 0.9791, 0.8022], ["Ta", 0.9715, 0.2331, 0.7907], ["O", 0.0582, 0.8582, 0.7053], ["O", 0.4275, 0.5329, 0.7814], ["O", 0.7794, 0.4799, 0.7625], ["O", 0.75, 0.2065, 0.8615], ["O", 0.8213, 0.1601, 0.6498], ["O", 0.044, 0.4455, 0.6985]]}, "definitions": "The barrier for holes is the channel's valence edge less the insulator's, and that for electrons is the insulator's conduction edge less the channel's. By our own rule, the glass's valence edge passes over one filled level for every 20 anions, which in oxides usually puts it 0.2 to 0.7 eV under the highest, and with nitrogen can put it further. Its conduction edge passes over up to as many empty levels that are spread over fewer than ten atoms.", "run_times": ["r²SCAN and HSE06 on the channel's crystal (4 atoms): 11 s on 16 vCPUs (Intel Xeon).", "melt, quench and vibrations of the glass with PET-MAD, 6 runs (97 atoms): 1,628 to 2,008 s each on 4 vCPUs (AMD EPYC).", "r²SCAN relaxation of the glass in the DFT code, 6 runs (97 atoms): 129 to 604 s each on 16 vCPUs (AMD EPYC, Intel Xeon).", "levels of the glass in the DFT code, once with HSE06 and twice with dielectric-dependent PBE0, 6 runs (97 atoms): 219 to 440 s each on 16 vCPUs (AMD EPYC, Intel Xeon).", "melt and quench of the insulator on the channel with PET-MAD, 10 runs (281 atoms): 1,398 to 4,377 s each on 16 vCPUs (AMD EPYC).", "r²SCAN relaxation of the stack in the DFT code, 10 runs (371 atoms): 423 to 1,033 s each on 16 vCPUs (AMD EPYC, Intel Xeon)."]}